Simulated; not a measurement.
{"formula": "InTeSe3", "space_group": "P2_1/m", "property": "electric field gradients and quadrupole couplings", "method": {"name": "r²SCAN+rVV10", "program": "dft", "known_error": "In our tests on 74 crystals, 83 quadrupole couplings of various elements lay typically 10% from the measured ones, and within 25% four times in five, though small ones can be far off."}, "notes": ["The gradients are for atoms at rest. Vzz is the tensor's principal value of largest size. A coupling is the size of eQVzz/h, for the isotope's tabulated quadrupole moment Q (Stone, IAEA, INDC(NDS)-0833, 2021). A site's number counts its element's sites in the structure's order.", "Spin–orbit coupling is left out, which can move the gradients at and beside In and Te. In our tests it moved some heavy elements' by next to nothing, and Bi's in Bi₂Se₃ by over half."], "caution": "Some of these results are doubtful; see the notes after them.", "values": {"sites": {"In": {"Vzz_1e21_V_per_m2": 2.52, "asymmetry": 0.25, "Vzz_axis": "at 47° to its shortest bond (to Se)", "isotope": "115In", "quadrupole_coupling_size_MHz": 47.0, "highest_NQR_line_MHz": 7.8}, "Te": {"Vzz_1e21_V_per_m2": -57.7, "asymmetry": 0.03}, "Se1": {"Vzz_1e21_V_per_m2": 5.54, "asymmetry": 0.56}, "Se2": {"Vzz_1e21_V_per_m2": 9.67, "asymmetry": 0.75}, "Se3": {"Vzz_1e21_V_per_m2": -15.0, "asymmetry": 0.51}}}, "structure": {"cell": {"a": 6.946, "b": 3.886, "c": 10.322, "beta": 91.99}, "sites": [["In", "2e", 0.2238, 0.25, 0.0189], ["Te", "2e", 0.3396, 0.25, 0.6468], ["Se", "2e", -0.0729, 0.25, 0.8403], ["Se", "2e", 0.5812, 0.25, 0.142], ["Se", "2e", 0.7506, 0.25, 0.5204]], "relaxed_in": "r²SCAN+rVV10", "starting_structure": "a calculated one from the Alexandria database"}, "ground_state": {"method": "r²SCAN+rVV10", "program": "dft", "energy_above_hull_meV_per_atom": 63, "magnetic_order": "none"}, "notes_on_the_results": {"notes": ["By Löwdin's projections, In's p orbital along the axis of Vzz holds 0.53 electrons, and the two across it 0.54 each on average. These counts move charge from anions to cations, so they compare only between sites with like neighbours, and to about 0.03 electron. In our tests an imbalance of under 0.2 electron followed the gradient poorly.", "At Te, Se1, Se2 and Se3, a coarser mesh of k-points may change the gradient by up to a quarter, or by 0.04 × 10²¹ V/m² where it is small.", "The remaining notes are on the crystal's structure and ground state.", "The crystal's relaxation moved far from the starting structure."]}, "run_times": {"this_property": ["r²SCAN+rVV10 single point with electric field gradients, 2 runs (10 atoms): 21 s (640 k-points) and 41 s (1,408 k-points) on 16 vCPUs (AMD EPYC).", "r²SCAN+rVV10 single point (10 atoms, 336 k-points): 21 s on 16 vCPUs (AMD EPYC).", "Together these used 22 vCPU-minutes."]}}